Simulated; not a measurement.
{"formula": "Cs2CaYbBi2", "space_group": "P-4m2", "property": "relaxed structure and formation energy", "method": {"name": "r²SCAN+rVV10", "program": "dft", "known_error": "On compounds with a large volume per atom in our tests, it missed measured formation enthalpies by 0.06 eV per atom and volumes by 1.7% on average. Its competing phases and elements may have used any of our builds. Put on one zero, their energies agreed within 0.13 meV per atom in nine of ten, but about one magnetic run in fifty ended in another state."}, "notes": ["A learned potential took the relaxation's first steps, and DFT finished it. No distortion of lower symmetry was looked for, except any that an order of spins or orbitals brings, so the crystal may be unstable against one.", "The hull is built from a list of measured and predicted phases of these elements, in the same method. Most of those were relaxed by a learned potential and then loosely by DFT, which in a few left the potential's cell as it was.", "Without spin–orbit coupling, which lowers free atoms of Tl, Pb, Bi and Po, the cohesive energy is too high.", "The formation energy is relative to bcc Cs, fcc Ca, fcc Yb and rhombohedral Bi.", "Our list of phases has no other structure of this formula, so none was compared.", "r²SCAN binds trivalent Yb too weakly, by about 0.6 eV for each Yb atom beyond its usual error, and divalent YbCl₂ by 0.4, in our tests against measurement.", "With spin–orbit coupling a gap in r²SCAN+rVV10 is usually too narrow, so it needn't be nearer the real one than the gap without."], "caution": "Some of these results are doubtful; see the notes after them.", "values": {"formation_energy_eV_per_atom": -0.882, "energy_above_hull_meV_per_atom": 1, "cohesive_energy_eV_per_atom": 2.73, "band_gap_eV": 0.15, "gap_is_direct": false, "least_direct_gap_eV": 0.16, "density_g_per_cm3": 5.64, "volume_Å3_per_atom": 44.04, "magnetic_order": "none", "formation_energy_with_spin_orbit_eV_per_atom": -0.853, "band_gap_with_spin_orbit_eV": 0.0, "states_at_fermi_level_with_spin_orbit_per_eV_per_atom": null, "dimensions_of_bonding": 3, "is_polar": false, "nearest_neighbours_Å": {"Ca–Bi": 3.21, "Yb–Bi": 3.21, "Cs–Bi": 3.96}, "neighbours": {"Cs": "5 Bi (1 at 3.96 and 4 at 4.15 Å), 2 Ca at 4.24 Å, 2 Yb at 4.24 Å and 4 Cs at 4.54 Å [1 more Bi at 4.95 Å]", "Ca": "4 Bi at 3.21 Å, 4 Yb at 3.85 Å and 4 Cs at 4.24 Å", "Yb": "4 Bi at 3.21 Å, 4 Ca at 3.85 Å and 4 Cs at 4.24 Å", "Bi": "2 Ca at 3.21 Å, 2 Yb at 3.21 Å and 5 Cs (1 at 3.96 and 4 at 4.15 Å) [1 more Cs at 4.95 Å]"}, "lowest_mixture_of_other_formulas": [{"formula": "CsCaBi", "space_group": "P4/nmm", "share_of_atoms": 0.5, "formation_energy_eV_per_atom": -0.924, "structure_is_by_analogy": true}, {"formula": "CsYbBi", "space_group": "P4/nmm", "share_of_atoms": 0.5, "formation_energy_eV_per_atom": -0.841, "structure_is_from": "OQMD"}], "energy_above_that_mixture_meV_per_atom": 1}, "structure": {"cell": {"a": 5.446, "c": 8.91}, "sites": [["Cs", "2g", 0, 0.5, 0.365], ["Ca", "1a", 0, 0, 0], ["Yb", "1b", 0.5, 0.5, 0], ["Bi", "2g", 0, 0.5, 0.809]], "relaxed_in": "r²SCAN+rVV10", "before_relaxation": {"source": "a calculated one from the Open Quantum Materials Database", "space_group": "P-4m2", "cell": {"a": 5.472, "c": 8.98}, "sites": [["Cs", "2g", 0, 0.5, 0.3635], ["Ca", "1a", 0, 0, 0], ["Yb", "1b", 0.5, 0.5, 0], ["Bi", "2g", 0, 0.5, 0.806]]}}, "notes_on_the_results": {"notes": ["The values with spin–orbit coupling rest on a further run, with no atom moved. All the others leave it out. In our tests on four compounds of Pb, formation energies lay 0.12 eV per atom below measured enthalpies on average without the coupling, and 0.03 below with it. The states vary steeply with energy near the Fermi level, so their average can be far from the density at that level itself.", "With a gap as narrow as this crystal's, r²SCAN+rVV10 can put the wrong valley lowest, as it does in Ge.", "The relaxed crystal is itself among the listed phases, one from OQMD.", "No moments survive from a start with parallel spins.", "The band gap is indirect, from a point near k = (0.28, 0.28, 0.5) to Γ. The least direct gap lies at Γ. r²SCAN puts ytterbium's filled 4f states too high, so the real gap may be much wider than r²SCAN's. Here k is in the reciprocal axes of the conventional cell.", "With spin–orbit coupling any gap is at most 0.03 eV."]}, "run_times": {"relaxation_and_ground_state": ["The learned potential PET-MAD, first guess at the structure, which DFT may not use (6 atoms): 11 s on 4 vCPUs (AMD EPYC).", "r²SCAN+rVV10 single point, 4 runs (6 atoms): from 17 s (75 k-points) to 46 s (256 k-points) on 4 vCPUs (Intel Xeon), summing to 1.7 min.", "r²SCAN+rVV10 relaxation, 2 runs (6 atoms): 31 s (150 k-points, 4 steps) and 59 s (64 k-points, 6 steps) on 4 vCPUs (Intel Xeon).", "r²SCAN+rVV10 single point (6 atoms, 75 k-points, spin-polarised, light settings): 49 s on 4 vCPUs (Intel Xeon).", "r²SCAN+rVV10 single point with band energies, 2 runs (6 atoms, 96 k-points): 27 s (bands at 10 k-points) and 40 s (bands at 67 k-points) on 4 vCPUs (Intel Xeon).", "r²SCAN+rVV10+SOC single point with band energies (6 atoms, 75 k-points, bands at 12 k-points): 16 s on 16 vCPUs (Intel Xeon).", "r²SCAN+rVV10+SOC single point with density of states (6 atoms, 64 k-points, 512-point k-mesh for the density of states): 80 s on 16 vCPUs (Intel Xeon).", "Together these used 47 vCPU-minutes."]}}